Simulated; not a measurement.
{"formula": "VCr", "space_group": "Pm-3m", "property": "optical response and colour of a metal", "method": {"name": "r²SCAN", "program": "dft", "known_error": "In our tests on 21 metals, its reflectance near 633 nm missed the measured one by 4 percentage points in the median, but by 19 to 28 in copper, TiN and AuAl₂, and in an earlier test by 38 in VN."}, "notes": ["The spectrum is that of independent particles, without local fields or spin–orbit coupling. The free electrons' damping isn't calculated, but taken as 0.1 eV. The transitions between bands are smeared by 0.1 eV, and their lifetimes, which would smooth peaks and dips, are left out.", "A reflectance is a flat surface's at normal incidence, and the colour is that of its mirror reflection in daylight. They and ε are means over polarisations. The film is free-standing and has that mean ε, and the sunlight is AM1.5G. The sphere is far smaller than the wavelength, and a value for a range is a mean over photon energy.", "These are the figures of the magnetic order that is given, and can change much with that order. The plasma energy and colour can be far off if the moments are false.", "The lowest plasmon is taken as the first energy at which ε₁ rises through zero with an ε₂ under 2, or under 5 if that zero is sharp. The strongest peak of energy loss can lie far higher. Over 8 eV ε₁ often grazes zero, so the plasmon can be many eV wide, and another zero could have counted. Its energy hasn't been tested against measurement.", "The remaining notes are on the crystal's structure and ground state.", "r²SCAN puts the magnetic metals Cr, Fe and Co too low in energy beside many of their compounds, so one that has been made can seem unstable, most of all where that element is among its competing phases.", "r²SCAN can give a metal moments that are too large, or that the real one lacks, and can choose the wrong order."], "values": {"unscreened_plasma_energy_of_free_electrons_eV": 6.48, "lowest_plasmon_eV": 10.43, "interband_onset_eV": null, "reflectance_percent": {"450 nm": 58, "550 nm": 57, "633 nm": 51, "650 nm": 50}, "permittivity_at_633_nm": {"ε1": 23, "ε2": 22}, "interband_ε2": {"0.5 eV": 19, "0.75 eV": 6.0, "1 eV": 9.7, "1.25 eV": 7.2, "1.5 eV": 9.4, "2 eV": 23, "3 eV": 36, "5 eV": 8.4}, "colour_CIELAB": {"L*": 80, "a*": -3, "b*": -2, "C*": 4}, "sunlight_absorbed_by_an_opaque_piece_percent": 43, "daylight_through_a_10_nm_film_percent": 13, "absorption_of_a_small_sphere_in_water_um2_per_um3": {"400 to 700 nm": 6.2, "700 to 1350 nm": 6.7}, "mean_interband_ε2_from_800_to_2500_nm": 8.7}, "structure": {"cell": {"a": 2.943}, "sites": [["V", "1a", 0, 0, 0], ["Cr", "1b", 0.5, 0.5, 0.5]], "relaxed_in": "r²SCAN", "starting_structure": "a calculated one from the Open Quantum Materials Database"}, "ground_state": {"method": "r²SCAN", "program": "dft", "energy_above_hull_meV_per_atom": 29, "magnetic_order": "ferrimagnetic"}, "notes_on_the_results": {"notes": ["The mean ε₁ first rises through zero at 1.26 eV, but with an ε₂ of 9.3 that is too damped to count as a plasmon. The lowest zero that is sharp, or has little loss, is the plasmon at 10.43 eV.", "Up to 8 eV, the mean ε₂ of the transitions between bands has local peaks of 37 at 3.1 eV and 4.9 at 7.3 eV. It is already over 1 at 0.3 eV, the lowest energy that is looked at, so no onset is given. A clear window, in which it stays under 1 just above the plasmon, is looked for only where the plasmon lies under 5 eV.", "Between 0.5 and 5 eV, a small sphere of it in water absorbs with its most prominent peak at 1.21 eV, where its cross-section for each volume is 14 μm² per μm³ and ε is −3.0 + 9.4i. By 5 eV that cross-section has risen further, to 32. The sphere's plasmon needs ε₁ near −3.5 and a small ε₂."]}, "run_times": {"this_property": ["r²SCAN single point with independent-particle optics (2 atoms, 8,192 k-points, 33 bands, k·p interpolation between the k-points, spin-polarised): 46 s on 4 vCPUs (Intel Xeon)."]}}